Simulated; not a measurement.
{"material": "amorphous Zr₆₉Hf₂₅La₆ oxynitride with 21% N", "family": "amorphous high-κ oxides", "design": {"base": "Zr", "second": "La", "second_percent": 6, "third": "Hf", "third_percent": 25, "fourth": null, "fourth_percent": 0, "nitrogen": 21}, "nominal_atomic_percent": {"Hf": 8.98, "La": 2.16, "N": 13.45, "O": 50.61, "Zr": 24.8}, "method": "One cell of this glass, which learned potentials quenched from the melt and DFT then relaxed. One cell's values scatter about the glass's. Springs kept the hot anions from pairing. So fast a quench leaves more disorder than a real glass has, and the composition may really crystallise or unmix. VASP then calculated the cells in r²SCAN+rVV10 at one k-point, without spin. A cell counts as relaxed if no force is over 0.15 eV/Å. A learned potential proposes how the ions follow a strain or a field, and directions in which it slides are pinned. That can leave one cell's modulus a fifth too high. The moduli are Voigt's averages, an upper bound. Neighbours are counted within 1.32 times the cation's usual distance to its three nearest anions, and their means are over the cations. The mean bond length averages each kind of bond's median. The formation energy is from the elements' crystals and molecules, whose runs had their own cutoff and k-meshes, with no correction. The electrons' responses are plain r²SCAN's. The spectrum is of independent electrons on a finer mesh, with the empty bands raised by HSE06's shift. Tauc's line is fitted where α is 30,000 to 200,000 per cm, and no gap is given where it ends well below the cells' lowest transitions. The index is at 633 nm, from ε∞ in a finite field, with that spectrum's dispersion.", "check_against_measurements": {"summary": "Against measurements on dense films and bulk glasses of oxides and oxynitrides, this method's mean error, and its root-mean-square error in a change, were: density 1% low and 5% (45 cases); Young's modulus 18% low and 21% (29 cases); index 1% high and 3% (34 cases); dielectric constant κ 3% low and 37% (76 cases); Tauc gap 13% low and 23% (31 cases, and 1 with no value). Over amorphous materials of all sorts, they were 1% high and 2% for 50 bond lengths, and 1% high and 13% for 53 coordination numbers. No formation energy or thermal conductivity was compared.", "properties": {"density": {"bar": "met", "least_change_taken_as_resolved": "12%"}, "Young's modulus": {"bar": "missed, with an error in a change of 21% (23% among films), against a bar of 11% and 64% for predicting no change", "least_change_taken_as_resolved": "26%"}, "refractive index": {"bar": "missed, with an error in a change of 4.1% among films, against a bar of 3.5% and 19% for predicting no change", "least_change_taken_as_resolved": "7%"}, "dielectric constant κ": {"bar": "missed, with an error in a change of 37% (45% among films), against a bar of 15% and 90% for predicting no change", "least_change_taken_as_resolved": "57%"}, "Tauc gap": {"bar": "missed, with an error in a change of 23%, against a bar of 9% and 39% for predicting no change", "least_change_taken_as_resolved": "26%"}, "mean bond length": {"bar": "missed, with an error in a change of 2.7% among films, against a bar of 2% and 22% for predicting no change", "least_change_taken_as_resolved": "4%"}, "mean coordination number": {"bar": "missed, with an error in a change of 13% (15% among films), against a bar of 10% and 69% for predicting no change", "least_change_taken_as_resolved": "17%"}}}, "known_limit": "In the comparison with measurements, five of nine films with much La or Zr had a calculated κ of 1.6 to 1.8 times the measured one, though two of LaLuO₃ had a third too little. So a rise in κ that comes from adding either may not be real.", "atoms_in_the_cell": {"Hf": 9, "La": 2, "N": 14, "O": 52, "Zr": 26}, "density_g_per_cm3": 6.486, "youngs_modulus_gpa": 129.332, "mean_coordination": 6.216, "mean_bond_length_angstrom": 2.161, "formation_energy_ev_per_atom": -3.209, "bulk_modulus_gpa": 121.183, "shear_modulus_gpa": 48.911, "failures": [], "structure_from_the_learned_potential": {"cubic_cell_side_angstrom": 11.066, "positions_angstrom": {"Hf": [[1.809, 2.314, 0.412], [9.863, 7.298, 2.398], [6.367, 6.253, 2.753], [10.445, 5.32, 7.45], [7.635, 7.269, 7.707], [3.66, 8.743, 7.478], [6.877, 4.869, 10.609], [4.967, 6.244, 6.158], [6.07, 10.813, 9.741]], "La": [[2.835, 3.259, 5.539], [9.92, 1.957, 4.802]], "N": [[1.76, 3.754, 9.924], [6.612, 5.4, 7.26], [0.05, 6.497, 3.915], [1.89, 0.973, 9.632], [6.955, 3.272, 9.437], [8.171, 8.78, 6.399], [2.089, 0.424, 1.324], [6.146, 4.529, 1.515], [1.103, 9.286, 10.38], [10.098, 1.065, 8.493], [10.084, 3.941, 8.976], [4.83, 1.742, 3.905], [9.012, 8.75, 1.127], [4.3, 10.202, 8.888]], "O": [[5.51, 7.821, 7.24], [9.864, 9.563, 9.279], [8.272, 0.47, 5.949], [2.751, 6.065, 11.022], [10.558, 9.569, 6.781], [0.865, 3.124, 4.596], [2.763, 7.411, 8.592], [7.467, 6.528, 9.723], [6.542, 2.887, 6.428], [10.865, 2.209, 10.852], [8.716, 0.559, 10.841], [2.161, 0.36, 4.161], [3.89, 4.935, 7.22], [1.124, 3.991, 1.431], [7.835, 0.146, 3.457], [4.807, 4.848, 10.004], [6.059, 5.492, 4.615], [8.768, 4.109, 0.263], [1.091, 8.833, 4.816], [2.485, 5.217, 4.056], [1.243, 4.321, 7.372], [7.264, 9.168, 8.977], [7.319, 0.756, 8.593], [3.355, 10.465, 6.189], [10.89, 6.338, 0.911], [9.538, 3.821, 6.275], [7.169, 1.846, 1.588], [0.501, 6.982, 6.81], [6.326, 8.227, 3.499], [5.011, 10.707, 2.313], [10.829, 11.028, 4.362], [1.007, 8.368, 2.2], [4.776, 0.791, 10.956], [5.827, 10.611, 5.269], [1.505, 1.445, 6.805], [4.273, 6.517, 2.368], [3.404, 7.476, 5.701], [9.562, 7.084, 8.367], [10.459, 11.034, 1.571], [4.137, 2.27, 7.585], [3.427, 8.663, 0.557], [9.938, 3.45, 2.879], [6.584, 9.869, 0.449], [9.234, 8.623, 3.855], [3.453, 8.949, 3.352], [1.75, 9.702, 7.745], [7.685, 3.076, 4.16], [0.652, 6.267, 9.508], [3.645, 3.013, 1.261], [6.274, 7.309, 0.923], [8.902, 6.252, 6.08], [8.364, 5.868, 2.654]], "Zr": [[7.499, 9.529, 4.678], [8.775, 2.284, 9.639], [10.808, 11.044, 10.361], [10.177, 7.907, 5.546], [4.067, 10.813, 4.197], [5.163, 1.641, 1.781], [8.721, 10.517, 7.716], [7.72, 4.549, 5.728], [1.145, 10.561, 5.893], [4.074, 4.957, 0.947], [4.927, 8.714, 1.866], [7.687, 8.252, 10.816], [2.896, 10.493, 10.803], [6.597, 1.464, 4.976], [8.447, 10.744, 1.569], [0.598, 4.589, 3.298], [2.19, 7.324, 4.016], [10.96, 4.622, 10.77], [2.541, 5.374, 8.911], [3.126, 0.638, 7.972], [0.948, 10.428, 2.746], [0.619, 2.523, 8.522], [8.102, 3.589, 2.146], [0.318, 8.306, 8.504], [1.513, 7.621, 0.349], [5.586, 3.684, 8.061]]}}, "structure_relaxed_by_dft": {"cubic_cell_side_angstrom": 11.06, "positions_angstrom": {"Hf": [[1.796, 2.289, 0.41], [9.847, 7.3, 2.413], [6.358, 6.263, 2.765], [10.437, 5.32, 7.458], [7.62, 7.271, 7.71], [3.661, 8.729, 7.473], [6.83, 4.899, 10.61], [4.974, 6.232, 6.179], [6.084, 10.825, 9.727]], "La": [[2.854, 3.217, 5.478], [9.913, 1.965, 4.784]], "N": [[1.765, 3.721, 9.904], [6.616, 5.408, 7.26], [0.044, 6.501, 3.951], [1.878, 0.955, 9.62], [6.937, 3.277, 9.47], [8.194, 8.779, 6.399], [2.062, 0.391, 1.306], [6.114, 4.508, 1.535], [1.09, 9.276, 10.379], [10.105, 1.062, 8.485], [10.078, 3.936, 8.98], [4.805, 1.755, 3.92], [9.015, 8.742, 1.131], [4.31, 10.197, 8.883]], "O": [[5.522, 7.832, 7.237], [9.852, 9.564, 9.29], [8.263, 0.455, 5.933], [2.735, 6.038, 11.046], [10.568, 9.578, 6.794], [0.86, 3.145, 4.589], [2.787, 7.391, 8.604], [7.438, 6.545, 9.7], [6.56, 2.895, 6.421], [10.838, 2.2, 10.885], [8.693, 0.549, 10.825], [2.165, 0.362, 4.163], [3.894, 4.904, 7.2], [1.141, 3.971, 1.415], [7.821, 0.178, 3.459], [4.786, 4.854, 10.017], [6.041, 5.504, 4.624], [8.737, 4.166, 0.261], [1.101, 8.846, 4.794], [2.496, 5.207, 3.949], [1.236, 4.332, 7.366], [7.267, 9.201, 8.95], [7.312, 0.792, 8.566], [3.364, 10.452, 6.186], [10.88, 6.293, 0.968], [9.534, 3.815, 6.286], [7.185, 1.829, 1.574], [0.504, 6.991, 6.83], [6.329, 8.249, 3.481], [4.977, 10.716, 2.279], [10.825, 11.032, 4.374], [0.984, 8.341, 2.191], [4.793, 0.799, 10.944], [5.822, 10.603, 5.257], [1.515, 1.45, 6.787], [4.28, 6.544, 2.374], [3.411, 7.461, 5.695], [9.559, 7.088, 8.387], [10.441, 11.012, 1.589], [4.142, 2.26, 7.57], [3.432, 8.636, 0.53], [9.941, 3.435, 2.842], [6.567, 9.848, 0.447], [9.248, 8.639, 3.859], [3.427, 8.96, 3.317], [1.771, 9.687, 7.748], [7.692, 3.085, 4.152], [0.656, 6.258, 9.538], [3.626, 2.978, 1.265], [6.307, 7.288, 0.922], [8.904, 6.257, 6.103], [8.353, 5.856, 2.705]], "Zr": [[7.519, 9.541, 4.686], [8.764, 2.292, 9.623], [10.797, 11.039, 10.379], [10.184, 7.908, 5.553], [4.073, 10.798, 4.181], [5.165, 1.663, 1.769], [8.719, 10.526, 7.713], [7.728, 4.562, 5.709], [1.151, 10.56, 5.903], [4.034, 4.939, 1.002], [4.945, 8.718, 1.837], [7.705, 8.262, 10.791], [2.894, 10.463, 10.788], [6.6, 1.468, 4.972], [8.43, 10.759, 1.569], [0.584, 4.602, 3.277], [2.212, 7.319, 4.012], [10.949, 4.608, 10.784], [2.565, 5.354, 8.928], [3.139, 0.624, 7.97], [0.949, 10.398, 2.766], [0.627, 2.536, 8.481], [8.091, 3.589, 2.131], [0.304, 8.315, 8.51], [1.5, 7.595, 0.343], [5.596, 3.659, 8.05]]}}, "run_times": ["melt and quench on the learned potential PET-MAD-S 1.6 (with VASP's single points, to correct its pressure), 6 runs (100 to 103 atoms): 6,902 to 14,412 s each on 4 vCPUs (AMD EPYC).", "r²SCAN+rVV10 relaxation in VASP, 6 runs (100 to 103 atoms): 672 to 1,549 s each on 16 vCPUs (AMD EPYC, Intel Xeon).", "r²SCAN response to a field in VASP, 4 runs (100 to 103 atoms): 2,494 to 3,194 s each on 16 vCPUs (AMD EPYC, Intel Xeon).", "r²SCAN+rVV10 force constants in VASP, 4 runs (100 to 103 atoms): 674 to 1,577 s each on 16 vCPUs (AMD EPYC, Intel Xeon).", "r²SCAN+rVV10 elastic constants in VASP, 6 runs (100 to 103 atoms): 1,138 to 3,465 s each on 16 vCPUs (AMD EPYC, Intel Xeon).", "HSE06 levels in VASP, 4 runs (100 to 103 atoms): 395 to 549 s each on 16 vCPUs (AMD EPYC, Intel Xeon).", "r²SCAN optical spectrum in VASP, 4 runs (100 to 103 atoms): 924 to 1,313 s each on 16 vCPUs (AMD EPYC, Intel Xeon)."]}